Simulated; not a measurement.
{"property": "adsorption energy", "adsorbate": "ZrCl4", "adsorbate_name": "zirconium tetrachloride", "adsorbate_formula": "Cl4Zr", "surface": "bare wurtzite ZnO(10-10)", "series": ["Adsorption of compounds of Zr on bare wurtzite ZnO(10-10), changing the ligands", "Adsorption of the compounds MCl4 on bare wurtzite ZnO(10-10), changing the central atom M", "Adsorption of ZrCl4 on the bare nonpolar faces of hexagonal semiconductors, changing the compound", "Adsorption of ZrCl4 on bare oxides, changing the oxide", "Adsorption of ZrCl4 on wurtzite ZnO(10-10), changing how the surface is ended"], "definition": "The energy of the slab with one adsorbate, less those of the relaxed clean slab and the free adsorbate, so that a negative one means binding. It has no zero-point, thermal or spin–orbit term.", "method": "Plane-wave PAW DFT, with a dipole correction and Gaussian smearing of 0.01 eV, extrapolated to none. r²SCAN+rVV10 relaxed the slabs at a cutoff of 570 eV with the Γ point. rev-vdW-DF2, RPBE-D3, HSE06-D3 and ωB97M-V are self-consistent single points on those structures, at 510 eV (570 for ωB97M-V). D3 is the dftd3 library's, with zero damping for RPBE and Becke–Johnson damping for HSE06. The free adsorbate is in a box, at Γ. The DFT code's cutoffs are the middle of a smooth edge, and its single points have its search for lower electronic states. The slab's runs have no spin, and that with the adsorbate was tested for a magnetic state.", "slab": "The slab was cut from the bulk crystal, with 4 bilayers, of which the lowest 2 are held. Its back is bare and relaxed. Its cell has 64 Zn and 64 O, and one adsorbate on one side, which is 0.75 per nm².", "search": "The learned potential PET-MAD with D3 and another learned potential proposed poses from 208 starts and 48 further moves. DFT took a few steps in 10 trials, and went on to relax 2. The search was for the whole molecule, and didn't look for its reactions, whose products may lie much lower. Starts were put in contact, so a barrier may lie between the gas and a structure here.", "known_errors": "Against 25 measured energies of small molecules on bare MgO, TiO₂ and ZnO, r²SCAN+rVV10 passed our check. It missed them by 0.12 eV on average (20% of their mean), always binding too strongly, and changes between like cases by 0.08 eV (23%). The other methods' errors in the energies were 9% in rev-vdW-DF2, 17% in RPBE-D3, 24% in HSE06-D3 and 19% in ωB97M-V. None of those adsorbates had Cl or Zr, so this case counts as unchecked. In 76 adsorptions of molecules on silicon and, less often, its oxide and nitride, mostly weak ones, the mean differences from our values corrected to CCSD(T) were 8% (0.05 eV) for r²SCAN+rVV10, 10% for rev-vdW-DF2, 12% for ωB97M-V, 15% for RPBE-D3 and 17% for HSE06-D3. In 70 random cases, two searches that were at least as thorough as this one differed by over 0.05 eV in five (by up to 1.2 eV, or about 50%), and in a sixth only one of them found a minimum with the molecule whole. So a lower structure is missed in a few per cent or more. In 25 cases, 1.3 to 2 times the area moved the energy by 0.02 eV on average (1%), and 0.19 at most. In 27 cases on nine crystalline faces, a slab half as thick again moved it by 0.01 eV on average (1%) and 0.08 at most, but on rutile TiO₂(110) the thickness moved it by up to 0.3 eV (12%).", "adsorption_energy_eV": {"r²SCAN+rVV10": -4.12, "rev-vdW-DF2": -3.54, "RPBE-D3": -3.49, "HSE06-D3": -4.33, "ωB97M-V": -4.3}, "agreement": "The 5 functionals agree on the sign. They span 0.84 eV, or 20% of r²SCAN+rVV10's value.", "log10_of_the_desorption_rate_per_s": {"about": "Only an estimate, which takes the binding energy for the barrier. Its prefactor of 1e16 per second is assumed, and could be off by two or three powers of ten. Each 0.1 eV of error in the energy is about another, and r²SCAN+rVV10 mostly binds too strongly, so the true rate is probably higher, and may lie outside the range. A reaction may come first.", "150 °C": {"r²SCAN+rVV10": -33, "range_over_the_functionals": [-36, -26]}, "300 °C": {"r²SCAN+rVV10": -20, "range_over_the_functionals": [-22, -15]}}, "in_r²SCAN+rVV10": {"geometry": {"about": "A bond here is a distance within 0.4 Å of the sum of two covalent radii, or 0.3 Å with H.", "binding": "Its Zr is bonded to 2 O of the surface; 4 of its Cl are each bonded to 1 Zn of the surface.", "bonds_to_the_surface": {"adsorbate Zr (which had bonds to 4 Cl) to surface O (which had bonds to 3 Zn)": {"ang": [2.02, 2.02], "bond_index_ICOBI": [0.89, 0.89]}, "adsorbate Cl (which had bonds to 1 Zr) to surface Zn (which had bonds to 3 O)": {"ang": [2.32, 2.32, 2.36, 2.36], "bond_index_ICOBI": [0.24, 0.24, 0.22, 0.22]}}, "height_of_its_lowest_Zr_over_the_outermost_O_ang": 1.39, "its_most_changed_bonds_free_and_adsorbed_ang": {"Zr–Cl": [[2.323, 2.605], [2.323, 2.605], [2.323, 2.575], [2.324, 2.575]]}, "largest_move_in_the_slab_but_for_H_ang": {"Zn": 0.62}, "shortest_distance_to_its_periodic_images_ang": 6.7}, "parts_of_the_energy_eV": {"straining_the_slab": 2.83, "straining_the_adsorbate": 3.82, "joining_the_two_in_those_shapes": -10.77}, "rVV10's_term_within_the_whole_eV": -0.62, "bader_charges_e": {"net_on_the_adsorbate's_atoms": -0.07, "at_its_closest_bonds_before_and_after": {"adsorbate Zr (which had bonds to 4 Cl)": [2.35, 2.49], "surface O (which had bonds to 3 Zn)": [-1.25, -1.27], "adsorbate Cl (which had bonds to 1 Zr)": [-0.59, -0.63], "surface Zn (which had bonds to 3 O)": [1.25, 1.27]}}, "dipole_of_the_free_adsorbate_debye": 0.01, "shift_of_the_vacuum_level_on_adsorption_eV": 0.39, "vibrations": {"about": "Harmonic and unscaled. The slab is fixed but for atoms bonded to the adsorbate (unless 6.5 or more times as heavy as their partner), so some modes are partly the slab's. The zero-point change is with all of it fixed. The adsorbed list has only modes with over 12% of their kinetic energy on the adsorbate, so it may lack the Zr–O stretching against the surface, in which mostly the slab's lighter atom moves. Modes against the surface are rough, and those under 100 cm⁻¹ aren't listed.", "free_per_cm": [425, 423, 422, 373, 105, 104, 104], "adsorbed_per_cm": [311, 291, 282, 264, 262, 231, 225, 214, 207, 193, 190, 183, 181, 166, 163, 153, 144, 127, 126, 121, 112, 101], "change_of_zero_point_energy_on_adsorption_eV": 0.04}, "other_relaxed_structures": [{"binding": "Its Zr is bonded to 2 O of the surface; 2 of its Cl are each bonded to 1 Zn of the surface; 1 of its Cl is bonded to 2 Zn of the surface.", "closest_bonds": ["adsorbate Zr (which had bonds to 4 Cl) to surface O (which had bonds to 3 Zn), 2.10 Å", "adsorbate Zr (which had bonds to 4 Cl) to surface O (which had bonds to 3 Zn), 2.10 Å"], "energy_from_the_same_zero_eV": -3.89}], "structure": {"about": "In Å, from the slab's nearest atom, with z along the outward normal.", "cell_ang": [[12.903, 0.0, 0.0], [0.0, 10.392, 0.0], [0.0, 0.0, 30.0]], "adsorbate": ["Zr 1.35 0.20 1.49", "Cl 2.98 2.06 2.20", "Cl 2.96 -1.64 2.39", "Cl -0.26 -1.64 2.39", "Cl -0.28 2.06 2.20"], "nearest_atoms_of_the_slab": ["O 0.00 0.00 0.00", "O 2.70 0.00 0.00", "Zn 2.97 -2.06 0.11", "Zn -0.27 -2.06 0.11", "Zn 2.96 3.31 0.19", "Zn -0.26 3.31 0.19", "Zn 1.35 0.81 -1.26", "O 1.35 2.65 -0.79", "O 4.52 2.54 -0.78", "O -1.82 2.54 -0.78", "Zn 4.53 0.59 -0.65", "Zn -1.83 0.59 -0.65", "O 1.35 -2.64 -0.77", "O 4.55 -2.63 -0.79", "O -1.85 -2.63 -0.79", "O -0.27 5.18 0.13", "O 2.97 5.18 0.13"]}}, "orbital_levels_from_the_vacuum_eV": {"about": "A thin slab's edges differ from a thick crystal's, and may be those of either face. An empty level within 1.2 eV of the vacuum is left out.", "r²SCAN+rVV10": {"clean_slab_over_the_whole_zone": {"highest_filled": -5.9, "lowest_empty": -4.64}, "free_adsorbate": {"highest_filled": -8.67, "lowest_empty": -3.37}, "with_the_adsorbate_on_the_mesh": {"highest_filled": -6.3, "lowest_empty": -4.98, "shares_of_those_on_the_adsorbate": [0.0, 0.02]}}, "HSE06": {"clean_slab_over_the_whole_zone": {"highest_filled": -6.7, "lowest_empty": -4.16}, "free_adsorbate": {"highest_filled": -9.3, "lowest_empty": -3.11}, "with_the_adsorbate_on_the_mesh": {"highest_filled": -7.14, "lowest_empty": -4.54, "shares_of_those_on_the_adsorbate": [0.0, 0.02]}}}, "runs_below": "They are those on the slab with its adsorbate, and any that ran out of memory. The references' had like inputs, and are left out with their warnings. The first steps were stopped after six on purpose, which the DFT code can call a failure.", "run_times": ["relaxations with a learned potential, and not DFT (133 atoms): 27 s on one shared H100.", "search for poses with the learned potential PET-MAD-S 1.6.0 and D3 (133 atoms): 634 s on 16 vCPUs (Intel Xeon).", "r²SCAN+rVV10 first steps from several poses in the DFT code, 3 runs (133 atoms): 169 to 272 s each on 8 vCPUs (AMD EPYC).", "r²SCAN+rVV10 forces at displaced structures, for vibrations, in the DFT code (133 atoms): 1,756 s on 8 vCPUs (AMD EPYC).", "r²SCAN+rVV10 single point, 2 runs (133 atoms): 139 to 233 s each on 8 vCPUs (AMD EPYC).", "rev-vdW-DF2 and RPBE single points (133 atoms): 30 s on 8 vCPUs (AMD EPYC).", "HSE06 single point (133 atoms): 16 s on one H200.", "ωB97M-V single point (133 atoms): 24 s on one H200."]}